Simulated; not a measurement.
{"formula": "Ca2Mg4Zn3", "space_group": "C2/m", "property": "optical response and colour of a metal", "method": {"name": "r²SCAN", "program": "dft", "known_error": "In our tests on 21 metals, its reflectance near 633 nm missed the measured one by 4 percentage points in the median, but by 19 to 28 in copper, TiN and AuAl₂, and in an earlier test by 38 in VN."}, "notes": ["The spectrum is that of independent particles, without local fields or spin–orbit coupling. The free electrons' damping isn't calculated, but taken as 0.1 eV. The transitions between bands are smeared by 0.1 eV, and their lifetimes, which would smooth peaks and dips, are left out.", "A reflectance is a flat surface's at normal incidence, and the colour is that of its mirror reflection in daylight. They and ε are means over polarisations. The film is free-standing and has that mean ε, and the sunlight is AM1.5G. The sphere is far smaller than the wavelength, and a value for a range is a mean over photon energy.", "The lowest plasmon is taken as the first energy at which ε₁ rises through zero with an ε₂ under 2, or under 5 if that zero is sharp. The strongest peak of energy loss can lie far higher. Over 8 eV ε₁ often grazes zero, so the plasmon can be many eV wide, and another zero could have counted. Its energy hasn't been tested against measurement."], "structure": {"cell": {"a": 14.244, "b": 4.908, "c": 6.803, "beta": 119.43}, "sites": [["Ca", "4i", 0.3401, 0, 0.7125], ["Mg", "4i", 0.178, 0, 0.9513], ["Mg", "4i", 0.4166, 0, 0.2798], ["Zn", "2a", 0, 0, 0], ["Zn", "4i", 0.0661, 0, 0.4233]], "relaxed_in": "r²SCAN", "starting_structure": "a calculated one from the Alexandria database"}, "values": {"unscreened_plasma_energy_of_free_electrons_eV": 4.33, "least_unscreened_plasma_energy_over_polarisations_eV": 2.88, "polarisation_of_plasmon_and_onset": "in the direction in which the crystal conducts best", "lowest_plasmon_eV": 10.94, "interband_onset_eV": null, "reflectance_percent": {"450 nm": 75, "550 nm": 78, "633 nm": 77, "650 nm": 77}, "permittivity_at_633_nm": {"ε1": -22, "ε2": 19}, "interband_ε2": {"0.5 eV": 70, "0.75 eV": 57, "1 eV": 55, "1.25 eV": 46, "1.5 eV": 39, "2 eV": 18, "3 eV": 5.7, "5 eV": 2.8}, "plasmonic_quality_−ε1/ε2_at_633_nm": 1.1, "colour_CIELAB": {"L*": 91, "a*": -1, "b*": 2, "C*": 2}, "sunlight_absorbed_by_an_opaque_piece_percent": 25, "daylight_through_a_10_nm_film_percent": 24, "width_of_hyperbolic_range_eV": 0.0, "absorption_of_a_small_sphere_in_water_um2_per_um3": {"400 to 700 nm": 15, "700 to 1350 nm": 2.9}, "mean_interband_ε2_from_800_to_2500_nm": 52}, "ground_state": {"method": "r²SCAN", "program": "dft", "energy_above_hull_meV_per_atom": 101, "magnetic_order": "none"}, "notes_on_the_results": {"notes": ["The free electrons' plasma energy is 4.33 eV (4.9 along b, 4.9 at 6° from c and 2.9 nearly perpendicular to the bc plane). The plasmon is given for light polarised in the direction in which the crystal conducts best. With the transitions between bands, the lowest plasmon lies at 10.94 eV, where that polarisation's ε₁ rises through zero and ε₂, with the free electrons' part, is 0.27.", "For light polarised in the direction in which the crystal conducts best, the ε₂ of the transitions between bands is already over 1 at 0.3 eV, the lowest energy that is looked at, so no onset is given. A clear window, in which it stays under 1 just above the plasmon, is looked for only where the plasmon lies under 5 eV.", "At 633 nm, depending on the polarisation, the reflectance runs from 74 to 80%, a contrast of 6 points.", "The absorption of a small sphere of it in water has no strong, clear peak between 0.5 and 5 eV, but rises to 186 μm² per μm³ by 5 eV. The sphere's plasmon needs ε₁ near −3.5 and a small ε₂.", "From 0.39 eV to 1.19 eV, ε₁ is negative for one polarisation and positive for another. But to count as hyperbolic it has to be larger in size than ε₂ in both, and no such range is 0.05 eV wide. Within that stretch it comes nearest at 0.72 eV, where ε is −35 + 49i along b and 31 + 58i perpendicular to the bc plane."]}, "run_times": {"this_property": ["r²SCAN single point with independent-particle optics (9 atoms, 315 k-points, 119 bands, k·p interpolation between the k-points): 2.8 min on 4 vCPUs (Intel Xeon)."]}}